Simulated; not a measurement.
{"formula": "Y2Te4O11", "space_group": "C2/c", "property": "elastic stiffness", "method": {"name": "r²SCAN, from the stresses under strains of about 1% with the atoms relaxed, at 0 K", "program": "dft", "known_error": "In our tests of r²SCAN on semiconductors and insulators without moments, the bulk modulus was typically 6% from the measured one (167 crystals), and the shear modulus 4%, mostly too high (57)."}, "notes": ["The constants are the independent ones, in Voigt's notation, with x along a and y in the plane of a and b.", "The first three moduli are a polycrystal's, as Hill's means of Reuss's and Voigt's bounds, and they give the sound speeds and the Debye temperature. The hydrostatic bulk modulus is a single crystal's, in the limit of zero pressure. The minimum conductivity is Cahill's estimate of what vibrations alone would carry in the same solid fully disordered, at high temperature, and isn't the crystal's.", "An elastically stable crystal can still have unstable vibrations.", "The values leave out spin–orbit coupling.", "The remaining notes are on the crystal's structure and ground state.", "The gap in r²SCAN is typically 20 to 30% too narrow, by our tests."], "structure": {"cell": {"a": 12.41, "b": 5.129, "c": 16.137, "beta": 105.62}, "sites": [["Y", "8f", 0.1188, 0.2487, 0.0367], ["Te", "8f", 0.121, 0.2206, 0.6985], ["Te", "8f", 0.1287, 0.2194, 0.3744], ["O", "4e", 0, 0.652, 0.25], ["O", "8f", 0.0242, 0.0813, 0.5959], ["O", "8f", 0.0707, 0.3906, 0.4553], ["O", "8f", 0.1464, 0.4444, 0.1671], ["O", "8f", 0.2075, 0.0448, 0.9465], ["O", "8f", 0.2468, 0.0642, 0.6263]], "relaxed_in": "r²SCAN", "starting_structure": "a calculated one from the Materials Project"}, "values": {"bulk_modulus_GPa": 61.6, "shear_modulus_GPa": 41.2, "young_modulus_GPa": 101, "poisson_ratio": 0.23, "elastically_stable": true, "elastic_constants_GPa": {"C11": 161, "C12": 34.7, "C13": 43.1, "C22": 125, "C23": 44.1, "C33": 78.8, "C44": 41.2, "C55": 50.4, "C66": 51.3, "C15": -18.3, "C25": -10.5, "C35": -23.7, "C46": -13.6}, "density_g_per_cm3": 5.8, "hydrostatic_bulk_modulus_GPa": 55.6, "bulk_modulus_bounds_GPa": [55.6, 67.7], "shear_modulus_bounds_GPa": [37.5, 44.8], "universal_anisotropy_index": 1.2, "bulk_over_shear_modulus": 1.5, "young_moduli_along_x_y_z_GPa": [136, 99.8, 51.1], "linear_compressibilities_along_x_y_z_per_TPa": [3.27, 3.83, 10.9], "longitudinal_sound_speed_km_per_s": 4.48, "transverse_sound_speed_km_per_s": 2.66, "mean_sound_speed_km_per_s": 2.95, "debye_temperature_K": 360, "minimum_lattice_thermal_conductivity_W_per_m_K": 0.92}, "ground_state": {"method": "r²SCAN", "program": "dft", "energy_above_hull_meV_per_atom": 0, "magnetic_order": "none"}, "run_times": {"this_property": ["r²SCAN relaxation in a fixed cell for the elastic constants, 9 runs (34 atoms, 48 k-points): from 19 s (4 steps) to 79 s (7 steps) on 16 vCPUs (AMD EPYC), summing to 7.1 min."]}}